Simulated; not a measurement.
{"formula": "CrGeMoO6", "space_group": "P4_2nm", "property": "altermagnetism and spin splitting", "method": {"name": "r²SCAN+U (U = 1 eV on Cr and 2.7 eV on Mo)", "program": "dft", "known_error": "Its classing of a given order agreed with a second analysis for all 137 antiferromagnets in our tests, and r²SCAN overstated the largest splitting by 40% in the one metal that we set against photoemission (Yang et al., arXiv:2405.12575)."}, "notes": ["In the calculated order, spins are opposed in all of the Cr–Mo pairs at 2.98 Å and in none at 3.53 Å. The real crystal's pattern can be another.", "The remaining notes are on the crystal's structure and ground state.", "The gap in r²SCAN+U may be too narrow, but a U on Mo or W can also open a gap in a crystal that is really a metal.", "r²SCAN+U can choose the wrong magnetic order, or give one to a crystal that really has none."], "values": {"is_altermagnet": true, "largest_spin_moment_within_a_sphere_μB": 2.39, "wave_type": "d", "mean_splitting_in_the_top_1_eV_of_filled_states_eV": 0.046, "mean_splitting_in_the_bottom_1_eV_of_empty_states_eV": 0.039, "largest_splitting_in_those_filled_states_eV": 0.193, "is_clearly_below_other_sorts_of_order": true, "best_other_order_less_best_altermagnet_meV_per_magnetic_atom": 2.6}, "structure": {"cell": {"a": 4.508, "c": 8.976}, "sites": [["Cr", "2a", 0, 0, 0], ["Ge", "2a", 0, 0, 0.335], ["Mo", "2a", 0, 0, 0.668], ["O", "4c", 0.1919, 0.1919, 0.4967], ["O", "4c", 0.1952, 0.1952, 0.1745], ["O", "4c", 0.2041, 0.2041, 0.8355]], "relaxed_in": "r²SCAN+U (U = 1 eV on Cr and 2.7 eV on Mo)", "starting_structure": "a calculated one from the Alexandria database"}, "ground_state": {"method": "r²SCAN+U", "program": "dft", "energy_above_hull_meV_per_atom": 3, "magnetic_order": "antiferromagnetic"}, "notes_on_the_results": {"notes": ["It is an altermagnet, of d-wave type. No translation or inversion takes one spin's atoms to the other's, but a fourfold screw rotation does. So the two spins' bands are split, with a sign that changes across two surfaces through Γ. Of the orders that were searched, the best that isn't an altermagnet lies 2.6 meV per Cr or Mo atom higher. That compares the best order of each sort on the structure and k-points of the search's rougher runs, and so leaves out what each gains by relaxing. An order that alternates from cell to cell is no altermagnet. For each of the 5 distinct ways to double the cell, the one that is most like this order was also run, with no atom moved from this order's own relaxed structure. The lowest of those, which alternates across the (001) planes, lies 7.4 meV per Cr or Mo atom higher. The energy that is given for the best other order counts the lowest of the doubled cells too.", "The splittings leave out spin–orbit coupling, and are between each band and the same band of the other spin at its k-point. A mean splitting is over a mesh of 1,009 k-points that is skewed to keep off the planes where symmetry allows no splitting. The largest splitting found in the top 1 eV of the filled states is 0.19 eV, between −0.36 and −0.17 eV from the valence top, at a point near k = (0.3, 0.25, 0.49). Bands are paired in order of energy, which understates a splitting where they cross. Here k is in the reciprocal axes of the conventional cell."]}, "run_times": {"this_property": ["r²SCAN+U single point with band energies (18 atoms, 192 k-points, bands at 504 k-points, spin-polarised): 83 s on 16 vCPUs (AMD EPYC).", "r²SCAN+U single point (18 atoms, 128 k-points, spin-polarised): 30 s on 4 vCPUs (AMD EPYC).", "r²SCAN+U single point, 5 runs (36 atoms, 64 k-points, spin-polarised): 16 to 41 s each on 16 vCPUs (AMD EPYC), summing to 2.2 min.", "Together these used 60 vCPU-minutes."]}}